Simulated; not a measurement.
{"formula": "Eu3GaO6", "space_group": "Cmc2_1", "property": "phonon spectrum", "method": {"name": "harmonic phonons by finite displacements in r²SCAN", "program": "The DFT code for the forces and phonopy 4.13 for the interpolation, with our own scripts for the force constants and sums", "known_error": "In our tests of r²SCAN on magnetic insulators, mostly with a U, the highest optical frequency at Γ, without any longitudinal shift, was typically 1% from the measured one and at worst 35% (17 crystals), and the entropy, which lacks the spins' part, up to 22% too low (4)."}, "notes": ["The force constants are from frozen waves at 6 distinct wavevectors, on a superlattice that is at least 10 Å across.", "The LO–TO splitting is from Born charges and ε∞ found by perturbation theory with PBEsol+U, on the crystal as relaxed in PBEsol+U, with a U of 8.8 eV on Eu, so the longitudinal modes and the highest frequency are less sure than the rest.", "The optical frequencies at Γ are without the shift of the longitudinal modes.", "The sums over the modes are given whether or not the crystal survives to each temperature, and leave out anharmonicity, thermal expansion and the spins' part.", "An instability between the calculated wavevectors could be missed, as could a weak one to a uniform strain.", "The Debye temperature is that of a Debye spectrum with the same mean frequency, and can lie far from the usual one, which rests on the sound waves.", "The dispersion's lines are in the reciprocal axes of the conventional cell, and run from Γ up to the wave that doubles the primitive cell. A point with * is interpolated, which is least sure for the lowest branches, and can make a real mode imaginary. At ζ = 0 the longitudinal modes have their shift for that direction.", "Wavevectors q are in the reciprocal axes of the conventional cell. After ≡ comes the shortest equivalent one.", "The remaining notes are on the crystal's structure and ground state.", "r²SCAN puts Eu's filled 4f levels too high, which narrows the gap of a compound of divalent Eu or closes it, and its volume can be 5% too small. It also binds trivalent Eu too weakly, by about 0.6 eV for each Eu atom beyond its usual error, in our test against measurement.", "Beside the open 4f shell of trivalent Ce, Eu or Yb, the gap in r²SCAN usually opens at the 4f levels, and was 4 to 8 times too narrow in our tests on five oxides.", "r²SCAN can choose the wrong magnetic order, or give one to a crystal that really has none."], "caution": "The crystal's structure or ground state is in some doubt; see the notes after the results.", "structure": {"cell": {"a": 9.028, "b": 11.371, "c": 5.489}, "sites": [["Eu", "4a", 0, 0.1053, 0], ["Eu", "8b", 0.1928, 0.3939, 0.0399], ["Ga", "4a", 0, 0.308, 0.5778], ["O", "4a", 0, 0.2859, 0.247], ["O", "4a", 0, 0.4581, 0.7134], ["O", "8b", 0.1542, 0.237, 0.7517], ["O", "8b", 0.1597, 0.0156, 0.2725]], "relaxed_in": "r²SCAN", "starting_structure": "a measured one from the Crystallography Open Database"}, "values": {"has_imaginary_modes": false, "highest_frequency_cm-1": 668, "optical_frequencies_at_gamma_cm-1": [72, 100, 108, 111, 115, 118, 120, 126, 132, 134, 137, 152, 153, 162, 176, 177, 181, 188, 199, 215, 229, 229, 235, 238, 264, 286, 289, 303, 308, 313, 318, 319, 320, 328, 330, 334, 337, 356, 367, 372, 383, 384, 390, 400, 444, 475, 500, 506, 534, 550, 557, 560, 560, 610, 618, 633, 649], "highest_longitudinal_frequency_at_gamma_cm-1": 668, "frequencies_at_zone_boundary_cm-1": {"q = (1/2, 1/2, 0)": [59, 63, 64, 70, 92, 104, 106, 118, 121, 124, 125, 126, 133, 134, 140, 160, 166, 172, 176, 186, 193, 198, 204, 218, 232, 243, 246, 278, 292, 297, 301, 305, 305, 312, 323, 325, 330, 336, 346, 348, 363, 368, 373, 385, 392, 399, 448, 453, 467, 499, 509, 533, 549, 556, 574, 578, 611, 614, 639, 645], "q = (1, 0, 0) ≡ (0, 1, 0)": [59, 65, 69, 89, 94, 96, 98, 104, 115, 123, 126, 128, 150, 151, 151, 152, 164, 170, 179, 186, 187, 188, 192, 211, 225, 230, 247, 268, 281, 291, 301, 307, 313, 322, 325, 329, 340, 344, 346, 352, 358, 358, 371, 384, 388, 406, 456, 456, 461, 497, 510, 532, 549, 560, 577, 583, 609, 613, 640, 648], "q = (0, 0, 1/2)": [68, 68, 77, 77, 87, 87, 101, 101, 116, 116, 124, 124, 139, 139, 160, 160, 175, 175, 183, 183, 188, 188, 222, 222, 230, 230, 268, 268, 276, 276, 303, 303, 314, 314, 333, 333, 333, 333, 364, 364, 380, 380, 389, 389, 404, 404, 454, 454, 459, 459, 502, 502, 551, 551, 559, 559, 625, 625, 646, 646], "q = (1, 0, 1/2)": [72, 72, 92, 92, 101, 101, 113, 113, 113, 113, 129, 129, 150, 150, 153, 153, 165, 165, 169, 169, 188, 188, 209, 209, 231, 231, 263, 263, 286, 286, 301, 301, 326, 326, 337, 337, 349, 349, 356, 356, 376, 376, 392, 392, 394, 394, 455, 455, 467, 467, 490, 490, 550, 550, 574, 574, 617, 617, 646, 646], "q = (1/2, 1/2, 1/2)": [76, 76, 89, 89, 98, 98, 105, 105, 117, 117, 121, 121, 142, 142, 159, 159, 172, 172, 176, 176, 187, 187, 215, 215, 239, 239, 265, 265, 285, 285, 310, 310, 320, 320, 328, 328, 340, 340, 355, 355, 371, 371, 389, 389, 407, 407, 455, 455, 464, 464, 495, 495, 548, 548, 570, 570, 620, 620, 646, 646]}, "dispersion_cm-1": {"(ζ, 0, 0)": {"ζ = 0": [0, 0, 0, 72, 101, 108, 111, 115, 117, 120, 126, 132, 134, 137, 152, 162, 167, 176, 177, 181, 188, 203, 215, 229, 231, 235, 238, 264, 286, 297, 303, 313, 318, 319, 320, 328, 330, 334, 337, 356, 360, 367, 383, 384, 390, 400, 441, 472, 475, 500, 506, 534, 557, 560, 560, 610, 614, 618, 633, 649], "ζ = 1/2*": [43, 47, 83, 91, 92, 94, 96, 110, 121, 123, 124, 131, 134, 142, 152, 155, 165, 166, 176, 183, 184, 202, 208, 220, 230, 239, 248, 274, 288, 297, 298, 305, 308, 311, 318, 326, 329, 339, 341, 356, 365, 367, 372, 372, 391, 407, 444, 458, 467, 499, 510, 534, 546, 561, 569, 584, 612, 613, 640, 645], "ζ = 1": [59, 65, 69, 89, 94, 96, 98, 104, 115, 123, 126, 128, 150, 151, 151, 152, 164, 170, 179, 186, 187, 188, 192, 211, 225, 230, 247, 268, 281, 291, 301, 307, 313, 322, 325, 329, 340, 344, 346, 352, 358, 358, 371, 384, 388, 406, 456, 456, 461, 497, 510, 532, 549, 560, 577, 583, 609, 613, 640, 648]}, "(0, ζ, 0)": {"ζ = 0": [0, 0, 0, 72, 100, 108, 113, 115, 117, 120, 126, 132, 134, 137, 152, 153, 162, 176, 179, 188, 191, 199, 215, 229, 229, 235, 238, 264, 286, 289, 307, 308, 318, 319, 320, 329, 330, 331, 337, 356, 367, 372, 383, 384, 390, 393, 444, 474, 477, 500, 506, 534, 550, 560, 560, 610, 613, 623, 633, 650], "ζ = 1/2*": [32, 40, 70, 77, 95, 103, 104, 110, 111, 120, 124, 131, 134, 144, 152, 161, 163, 174, 178, 188, 193, 193, 202, 220, 226, 234, 246, 265, 285, 294, 297, 304, 313, 322, 326, 328, 335, 337, 338, 353, 361, 365, 372, 387, 394, 404, 449, 466, 467, 499, 508, 533, 549, 560, 567, 601, 609, 616, 637, 649], "ζ = 1": [59, 65, 69, 89, 94, 96, 98, 104, 115, 123, 126, 128, 150, 151, 151, 152, 164, 170, 179, 186, 187, 188, 192, 211, 225, 230, 247, 268, 281, 291, 301, 307, 313, 322, 325, 329, 340, 344, 346, 352, 358, 358, 371, 384, 388, 406, 456, 456, 461, 497, 510, 532, 549, 560, 577, 583, 609, 613, 640, 648]}, "(0, 0, ζ)": {"ζ = 0": [0, 0, 0, 72, 100, 108, 111, 115, 118, 120, 126, 132, 134, 137, 152, 153, 162, 177, 181, 182, 195, 199, 215, 229, 229, 235, 238, 264, 289, 292, 303, 308, 313, 319, 320, 323, 329, 330, 334, 356, 362, 372, 372, 384, 390, 400, 444, 475, 486, 506, 515, 534, 550, 557, 560, 561, 618, 632, 649, 668], "ζ = 1/4*": [38, 41, 75, 83, 92, 101, 102, 104, 116, 117, 118, 127, 131, 137, 144, 161, 172, 175, 181, 194, 195, 196, 216, 225, 230, 230, 250, 264, 285, 295, 297, 309, 313, 316, 321, 329, 330, 335, 348, 357, 363, 377, 386, 391, 391, 399, 441, 465, 477, 490, 508, 519, 550, 556, 558, 560, 618, 632, 648, 656], "ζ = 1/2": [68, 68, 77, 77, 87, 87, 101, 101, 116, 116, 124, 124, 139, 139, 160, 160, 175, 175, 183, 183, 188, 188, 222, 222, 230, 230, 268, 268, 276, 276, 303, 303, 314, 314, 333, 333, 333, 333, 364, 364, 380, 380, 389, 389, 404, 404, 454, 454, 459, 459, 502, 502, 551, 551, 559, 559, 625, 625, 646, 646]}}, "density_of_states": {"bin_width_cm-1": 40, "percent_of_modes": [0, 4, 11, 10, 11, 7, 4, 8, 11, 8, 2, 5, 4, 4, 3, 4, 3]}, "mean_frequency_cm-1": 301, "mean_frequency_by_element_cm-1": {"Eu": 139, "Ga": 246, "O": 391}, "debye_temperature_of_the_mean_frequency_K": 578, "widest_gap_cm-1": 28, "branch_groups": [{"branches": 46, "range_cm-1": [0, 412], "kinetic_energy_percent": {"O": 50, "Eu": 39, "Ga": 11}}, {"branches": 6, "range_cm-1": [440, 534], "kinetic_energy_percent": {"O": 96}}, {"branches": 8, "range_cm-1": [546, 668], "kinetic_energy_percent": {"O": 90}}], "zero_point_energy_meV_per_atom": 56.0, "vibrational_free_energy_meV_per_atom": {"50 K": 56, "100 K": 54, "200 K": 43, "298 K": 23, "600 K": -75, "1000 K": -261}, "vibrational_entropy_J_per_K_mol_atoms": {"50 K": 1.7, "100 K": 6.1, "200 K": 15.2, "298 K": 22.7, "600 K": 38.3, "1000 K": 50.6}, "isochoric_heat_capacity_J_per_K_mol_atoms": {"50 K": 3.7, "100 K": 9.4, "200 K": 16.9, "298 K": 20.4, "600 K": 23.6, "1000 K": 24.4}, "isochoric_specific_heat_at_298_K_J_per_g_K": 0.329, "mean_on_site_force_constant_N_per_m": {"Eu": 212, "Ga": 347, "O": 162}, "rms_displacement_along_one_axis_at_298_K_Å": {"Eu": 0.068, "Ga": 0.071, "O": 0.083}, "rms_displacement_along_one_axis_at_0_K_Å": {"Eu": 0.031, "Ga": 0.037, "O": 0.057}, "rms_displacement_by_axis_at_298_K_Å": {"Eu": {"a": 0.069, "b": 0.069, "c": 0.066}, "Ga": {"a": 0.079, "b": 0.071, "c": 0.062}, "O": {"a": 0.087, "b": 0.082, "c": 0.079}}}, "ground_state": {"method": "r²SCAN", "program": "dft", "energy_above_hull_meV_per_atom": 0, "magnetic_order": "ferromagnetic"}, "notes_on_the_results": {"notes": ["The zone's boundary is listed only where a wave doubles the cell. The softest mode there has 81% of its kinetic energy on Eu and 11% on O. Eu moves furthest.", "The forces are those of its calculated ferromagnetic order at 0 K.", "The remaining notes are on the crystal's structure and ground state.", "Its Eu has a moment of about 6 μB, which marks it as trivalent, or nearly so. The real trivalent ion has no moment in its ground state, since its orbital moment, which is left out here, cancels its spin. r²SCAN also puts its one empty majority-spin 4f level at or just above the Fermi level, which closes any real gap or makes it far too narrow."]}, "run_times": {"this_property": ["r²SCAN single point, 146 runs (spin-polarised): from 45 s (20 atoms, 192 k-points) to 8.3 min (40 atoms, 96 k-points) on 16 vCPUs, summing to 7.8 h.", "PBEsol+U single point, 4 runs (20 atoms, spin-polarised): from 15 s (24 k-points, light settings) to 27 s (48 k-points) on 4 vCPUs (AMD EPYC), summing to 85 s.", "PBEsol+U single point (20 atoms, 175 k-points, spin-polarised): 34 s on 16 vCPUs (AMD EPYC).", "PBEsol+U search for the lowest filling of the orbitals, 2 runs (20 atoms, 8 k-points, spin-polarised, light settings): 22 s to 1.8 min each on 4 vCPUs (AMD EPYC).", "PBEsol+U relaxation (20 atoms, 48 k-points, spin-polarised, 6 steps): 30 s on 16 vCPUs (AMD EPYC).", "PBEsol+U single point with band energies, 2 runs (20 atoms, 175 k-points, spin-polarised): 31 s (bands at 27 k-points) and 47 s (bands at 58 k-points) on 16 vCPUs (AMD EPYC).", "PBEsol+U DFPT permittivity and Born charges with their ground state (20 atoms, 54 k-points, 96-point k-mesh for the field's response in a reduced basis, spin-polarised): 8.8 min on 16 vCPUs (Intel Xeon).", "phonopy, phonon spectrum and thermal properties from given force constants (20 atoms): 5 s on 4 vCPUs (AMD EPYC).", "phonopy, phonon density of states from given force constants (20 atoms): 3 s on 4 vCPUs (AMD EPYC).", "phonopy, phonon dispersion from given force constants (20 atoms): 2 s on 4 vCPUs (AMD EPYC).", "Together these used 128 vCPU-hours."]}}